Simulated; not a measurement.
{"formula": "LuPt2Si2", "space_group": "P4/nmm", "property": "electric field gradients and quadrupole couplings", "method": {"name": "r²SCAN", "program": "dft", "known_error": "These runs use's own PAW data, which differ from the ground state's."}, "notes": ["The gradients are for atoms at rest. Vzz is the tensor's principal value of largest size. A coupling is the size of eQVzz/h, for the isotope's tabulated quadrupole moment Q (Stone, IAEA, INDC(NDS)-0833, 2021). A site's number counts its element's sites in the structure's order.", "Spin–orbit coupling is left out, which can move the gradients at and beside Lu and Pt. In our tests it moved some heavy elements' by next to nothing, and Bi's in Bi₂Se₃ by over half."], "caution": "Some of these results are doubtful; see the notes after them.", "structure": {"origin_choice": 2, "cell": {"a": 4.091, "c": 10}, "sites": [["Lu", "2c", 0.25, 0.25, 0.2489], ["Pt", "2a", 0.75, 0.25, 0], ["Pt", "2c", 0.25, 0.25, 0.6279], ["Si", "2b", 0.75, 0.25, 0.5], ["Si", "2c", 0.25, 0.25, 0.8632]], "relaxed_in": "r²SCAN", "starting_structure": "a calculated one from the Open Quantum Materials Database"}, "values": {"sites": {"Lu": {"Vzz_1e21_V_per_m2": 7.93, "asymmetry": 0.0, "isotope": "175Lu", "quadrupole_coupling_size_MHz": 669, "highest_NQR_line_MHz": 143}, "Pt1": {"Vzz_1e21_V_per_m2": -9.41, "asymmetry": 0.0, "Vzz_axis": "along c"}, "Pt2": {"Vzz_1e21_V_per_m2": -0.53, "asymmetry": 0.0, "Vzz_axis": "along c (towards a neighbouring Si)"}, "Si1": {"Vzz_1e21_V_per_m2": -1.93, "asymmetry": 0.0}, "Si2": {"Vzz_1e21_V_per_m2": -1.12, "asymmetry": 0.0}}}, "ground_state": {"method": "r²SCAN", "program": "dft", "energy_above_hull_meV_per_atom": 0, "magnetic_order": "none"}, "notes_on_the_results": {"notes": ["By Löwdin's projections in the DFT code, Pt1's d orbitals hold 8.97 electrons, and dxy + dx²−y² − (dxz + dyz)/2 − dz² is −0.01, with z along the axis of Vzz; Pt2's d orbitals hold 8.92 electrons, and dxy + dx²−y² − (dxz + dyz)/2 − dz² is −0.02, with z along the axis of Vzz. These counts move charge from anions to cations, so they compare only between sites with like neighbours, and to about 0.03 electron. A positive imbalance makes Vzz more positive, but uneven p orbitals, which aren't counted, often outweigh it.", "The gradient at Pt1 and Pt2 is what is left of large parts that cancel.", "At Lu, Si1 and Si2, a coarser mesh of k-points may change the gradient by up to a quarter, or by 0.04 × 10²¹ V/m² where it is small.", "We haven't compared a gradient at Pt1 and Pt2 with measurement, so the known error doesn't cover it."]}, "run_times": {"this_property": ["r²SCAN single point with electric field gradients (10 atoms, 2,312 k-points): 56 s on 4 vCPUs (Intel Xeon).", "r²SCAN single point with electric field gradients on a coarser k-mesh as a check (10 atoms, 1,152 k-points): 29 s on 4 vCPUs (Intel Xeon).", "r²SCAN single point (10 atoms, 576 k-points): 30 s on 4 vCPUs (AMD EPYC).", "Together these used 7.7 vCPU-minutes."]}}